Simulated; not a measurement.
{"material": "amorphous Hf₀.₈Ti₀.₂O₁.₄₅N₀.₃₆ on 3C-SiC", "family": "amorphous insulators on silicon, germanium and other cubic channels", "design": {"channel": "3C-SiC", "host": "Hf", "guest": "Ti", "share": 0.2, "nitrogen": 0.2}, "what": "one periodic stack of amorphous Hf₀.₈Ti₀.₂O₁.₄₅N₀.₃₆ and 3C-SiC(001), with two interfaces", "formula": "Hf24Ti6C60N14O59Si70", "method": "A stack is periodic, with two abrupt interfaces on 3C-SiC(001), and has no native oxide, interlayer, hydrogen or fixed charge. Both of the channel's faces end in Si. The insulator has just enough extra anions to take the electrons of the faces' cut bonds. The insulator was melted and quenched between the faces by the learned potential PET-MAD, with every mass set to 25 u, under restraints that keep the channel whole, its back bonds free of anions, the anions apart and the film unpolarised. Then r²SCAN relaxed it for up to about eight steps at one k-point, with the channel's inner planes held, and lined up the two sides by the potentials at their atoms. The insulator's edges are medians over 6 cells of the glass alone, which PET-MAD quenched and r²SCAN relaxed. They are from PBE0 with 1/ε∞ of exact exchange, in one snapshot of PET-MAD's zero-point and 300 K vibrations. The channel's edges are HSE06's at r²SCAN's lattice, with the valence edge raised as spin–orbit coupling raises r²SCAN's. The code is our DFT code, but for the channel's lattice and spin–orbit shift and the glass's ε∞, which are VASP's.", "check_against_measurements": {"summary": "This method failed its check, against internal photoemission from one group on 12 channels and photoemission from seven groups on silicon. Between channels, a change in the insulator's conduction edge over the channel's valence edge was 0.68 eV off (root mean square), where 0.5 was allowed and predicting no change gives 0.70. A change of insulator was 0.69 eV off for electrons, against 0.64, and 0.87 for holes, against 0.92. Without silica, both were about twice as far off as predicting no change. Against internal photoemission, the conduction edges of insulators other than silica lay 0.5 eV too low on silicon, on average, and 0.5 eV too high on germanium. Barriers for holes were 0.7 eV too high on average, and Al₂O₃'s and HfO₂'s on silicon 0.9 to 2.3 eV too high. Nine of the alloy channels weren't compared, SiGe among them. The channel's gap, which the barrier for electrons subtracts, is unchecked, as are the density, the permittivity and the bonds.", "properties": {}}, "caveats": ["The potential feels no long-range field, and it sets where the ions near the interface end up, and so the interface's dipole. Melting eight pairs again in r²SCAN moved their mean barriers by up to 0.7 eV, and the standard errors leave that out.", "A stack has a gap if r²SCAN gives it over 0.3 eV at its one k-point. The others are averaged in, and the mean is unsound if they are the majority.", "By our own rule, a cell is partly crystallised if its cations' strongest Bragg peak is over half a perfect crystal's. Glassy ones have 0.15 to 0.4 of it, and some lie between.", "The hybrid's gaps of these glasses can miss those of real films by about 2 eV either way. Silica's is 9.9 eV against a measured 8.9 (Afanas'ev and Stesmans, 2000)."], "this_stack": {"electron_barrier_ev": 2.099, "hole_barrier_ev": 0.148, "r2scan_gap_at_one_k_point_ev": 2.191}, "mean_of_all_stacks": {"electron_barrier_ev": 1.629, "hole_barrier_ev": 0.621, "percent_with_a_gap": 100.0}, "partly_crystallised": false, "strongest_bragg_peak_of_the_cations": 0.341, "mean_atom_of_the_channel_faces": {"bonds_to_insulator_anions": 2.0, "bonds_to_insulator_cations": 0.0, "bonds_along_the_face": 0.0, "share_with_under_four_bonds": 0.0}, "largest_force_left_ev_angstrom": 0.142, "quench_ps": 13.8, "structure_from_learned_potential": {"lattice_angstrom": [[8.708, 4.354, 0.0], [-4.354, 8.708, 0.0], [0.0, 0.0, 29.51]], "sites_fractional": [["Si", 0.9726, 0.9861, 0.4485], ["Si", 0.3232, 0.1202, 0.4443], ["Si", 0.1922, 0.3979, 0.4405], ["Si", 0.4813, 0.4929, 0.439], ["Si", 0.4025, 0.8047, 0.4401], ["Si", 0.6823, 0.8993, 0.4376], ["Si", 0.6124, 0.2076, 0.4348], ["Si", 0.9012, 0.3022, 0.4421], ["Si", 0.7628, 0.604, 0.4549], ["Si", 0.1192, 0.7078, 0.4438], ["C", 0.2518, 0.2521, 0.4046], ["C", 0.3487, 0.9591, 0.4076], ["C", 0.4458, 0.6502, 0.4049], ["C", 0.5472, 0.3529, 0.4022], ["C", 0.648, 0.0509, 0.4019], ["C", 0.7439, 0.7452, 0.4084], ["C", 0.8449, 0.4585, 0.411], ["C", 0.9512, 0.1454, 0.4092], ["C", 0.0464, 0.8513, 0.4079], ["C", 0.1508, 0.5532, 0.4065], ["Si", 0.1003, 0.1968, 0.3696], ["Si", 0.1964, 0.9042, 0.3701], ["Si", 0.2974, 0.6003, 0.3679], ["Si", 0.3982, 0.3001, 0.3666], ["Si", 0.4967, 0.0014, 0.3673], ["Si", 0.5984, 0.6972, 0.3686], ["Si", 0.7017, 0.4051, 0.369], ["Si", 0.8031, 0.099, 0.3681], ["Si", 0.8986, 0.7966, 0.3703], ["Si", 0.9967, 0.504, 0.3709], ["C", 0.15, 0.05, 0.332], ["C", 0.45, 0.15, 0.332], ["C", 0.35, 0.45, 0.332], ["C", 0.65, 0.55, 0.332], ["C", 0.55, 0.85, 0.332], ["C", 0.85, 0.95, 0.332], ["C", 0.75, 0.25, 0.332], ["C", 0.05, 0.35, 0.332], ["C", 0.95, 0.65, 0.332], ["C", 0.25, 0.75, 0.332], ["Si", 0.0, 0.0, 0.2951], ["Si", 0.3, 0.1, 0.2951], ["Si", 0.2, 0.4, 0.2951], ["Si", 0.5, 0.5, 0.2951], ["Si", 0.4, 0.8, 0.2951], ["Si", 0.7, 0.9, 0.2951], ["Si", 0.6, 0.2, 0.2951], ["Si", 0.9, 0.3, 0.2951], ["Si", 0.8, 0.6, 0.2951], ["Si", 0.1, 0.7, 0.2951], ["C", 0.25, 0.25, 0.2582], ["C", 0.35, 0.95, 0.2582], ["C", 0.45, 0.65, 0.2582], ["C", 0.55, 0.35, 0.2582], ["C", 0.65, 0.05, 0.2582], ["C", 0.75, 0.75, 0.2582], ["C", 0.85, 0.45, 0.2582], ["C", 0.95, 0.15, 0.2582], ["C", 0.05, 0.85, 0.2582], ["C", 0.15, 0.55, 0.2582], ["Si", 0.1, 0.2, 0.2213], ["Si", 0.2, 0.9, 0.2213], ["Si", 0.3, 0.6, 0.2213], ["Si", 0.4, 0.3, 0.2213], ["Si", 0.5, 1.0, 0.2213], ["Si", 0.6, 0.7, 0.2213], ["Si", 0.7, 0.4, 0.2213], ["Si", 0.8, 0.1, 0.2213], ["Si", 0.9, 0.8, 0.2213], ["Si", 1.0, 0.5, 0.2213], ["C", 0.15, 0.05, 0.1844], ["C", 0.45, 0.15, 0.1844], ["C", 0.35, 0.45, 0.1844], ["C", 0.65, 0.55, 0.1844], ["C", 0.55, 0.85, 0.1844], ["C", 0.85, 0.95, 0.1844], ["C", 0.75, 0.25, 0.1844], ["C", 0.05, 0.35, 0.1844], ["C", 0.95, 0.65, 0.1844], ["C", 0.25, 0.75, 0.1844], ["Si", 0.0, 0.0, 0.1475], ["Si", 0.3, 0.1, 0.1475], ["Si", 0.2, 0.4, 0.1475], ["Si", 0.5, 0.5, 0.1475], ["Si", 0.4, 0.8, 0.1475], ["Si", 0.7, 0.9, 0.1475], ["Si", 0.6, 0.2, 0.1475], ["Si", 0.9, 0.3, 0.1475], ["Si", 0.8, 0.6, 0.1475], ["Si", 0.1, 0.7, 0.1475], ["C", 0.25, 0.25, 0.1107], ["C", 0.35, 0.95, 0.1107], ["C", 0.45, 0.65, 0.1107], ["C", 0.55, 0.35, 0.1107], ["C", 0.65, 0.05, 0.1107], ["C", 0.75, 0.75, 0.1107], ["C", 0.85, 0.45, 0.1107], ["C", 0.95, 0.15, 0.1107], ["C", 0.05, 0.85, 0.1107], ["C", 0.15, 0.55, 0.1107], ["Si", 0.0992, 0.2012, 0.0742], ["Si", 0.1985, 0.9035, 0.0745], ["Si", 0.2997, 0.6027, 0.074], ["Si", 0.4037, 0.3013, 0.0724], ["Si", 0.5005, 0.0014, 0.0744], ["Si", 0.5985, 0.6983, 0.0743], ["Si", 0.6966, 0.3952, 0.0719], ["Si", 0.8003, 0.0974, 0.0734], ["Si", 0.9021, 0.7976, 0.0746], ["Si", 0.0003, 0.499, 0.0742], ["C", 0.149, 0.0539, 0.0376], ["C", 0.4541, 0.1488, 0.0351], ["C", 0.3521, 0.4548, 0.035], ["C", 0.6448, 0.5476, 0.0347], ["C", 0.5491, 0.85, 0.038], ["C", 0.8539, 0.9455, 0.0375], ["C", 0.7476, 0.242, 0.0331], ["C", 0.0497, 0.3502, 0.0367], ["C", 0.9506, 0.6477, 0.0371], ["C", 0.2478, 0.7546, 0.0379], ["Si", 0.0026, 0.9994, 0.0003], ["Si", 0.2965, 0.1081, 0.001], ["Si", 0.1984, 0.4045, 0.001], ["Si", 0.4892, 0.5271, 0.9968], ["Si", 0.3911, 0.8223, 0.0024], ["Si", 0.7073, 0.879, 0.0041], ["Si", 0.6067, 0.1651, 0.9943], ["Si", 0.9025, 0.296, 0.9995], ["Si", 0.8021, 0.5917, 0.0017], ["Si", 0.1001, 0.7019, 0.0014], ["O", 0.5104, 0.3357, 0.5803], ["Ti", 0.6857, 0.1409, 0.713], ["Ti", 0.4116, 0.6148, 0.9042], ["O", 0.1513, 0.5536, 0.9755], ["Hf", 0.6818, 0.6737, 0.573], ["Hf", 0.7482, 0.6729, 0.8331], ["N", 0.1704, 0.3383, 0.7018], ["Hf", 0.9218, 0.5779, 0.6494], ["O", 0.0492, 0.8485, 0.9751], ["O", 0.7664, 0.8839, 0.5581], ["O", 0.5321, 0.1576, 0.7545], ["Hf", 0.4725, 0.1612, 0.6215], ["N", 0.3261, 0.4561, 0.8785], ["O", 0.4982, 0.4691, 0.9447], ["O", 0.3126, 0.8248, 0.6264], ["O", 0.4316, 0.6106, 0.6675], ["O", 0.6528, 0.96, 0.6942], ["O", 0.6839, 0.4846, 0.7977], ["O", 0.2415, 0.1491, 0.4906], ["N", 0.8688, 0.211, 0.7511], ["Hf", 0.9728, 0.8023, 0.5385], ["O", 0.1003, 0.0552, 0.6839], ["O", 0.5635, 0.2233, 0.9459], ["O", 0.2513, 0.4412, 0.566], ["O", 0.8918, 0.6726, 0.589], ["N", 0.3816, 0.0492, 0.6719], ["O", 0.2692, 0.6057, 0.8108], ["O", 0.8089, 0.1464, 0.8865], ["O", 0.5418, 0.6292, 0.8556], ["Hf", 0.9947, 0.2229, 0.694], ["O", 0.0768, 0.0884, 0.861], ["O", 0.5443, 0.8564, 0.4683], ["Hf", 0.7675, 0.2817, 0.6176], ["N", 0.2464, 0.1704, 0.5934], ["O", 0.013, 0.6753, 0.4829], ["O", 0.0599, 0.344, 0.8044], ["O", 0.3994, 0.4246, 0.7492], ["N", 0.7113, 0.5035, 0.6208], ["Hf", 0.1215, 0.4819, 0.8486], ["O", 0.3934, 0.7985, 0.7348], ["Ti", 0.9776, 0.19, 0.9026], ["O", 0.4807, 0.1654, 0.466], ["N", 0.0651, 0.904, 0.7755], ["O", 0.8062, 0.9582, 0.4696], ["O", 0.7495, 0.2468, 0.4659], ["O", 0.4785, 0.0985, 0.5499], ["O", 0.7967, 0.2208, 0.5538], ["O", 0.6124, 0.5306, 0.4699], ["O", 0.6692, 0.0118, 0.9715], ["O", 0.4367, 0.6806, 0.9741], ["Hf", 0.4659, 0.4739, 0.813], ["O", 0.513, 0.8631, 0.9068], ["O", 0.3734, 0.352, 0.6539], ["Hf", 0.1699, 0.3602, 0.6236], ["O", 0.1403, 0.6608, 0.7362], ["O", 0.16, 0.734, 0.5587], ["Hf", 0.3291, 0.9253, 0.8997], ["N", 0.9614, 0.149, 0.9687], ["Hf", 0.0707, 0.1032, 0.7945], ["Hf", 0.6805, 0.0665, 0.5394], ["O", 0.6586, 0.0721, 0.6072], ["Hf", 0.4735, 0.8494, 0.6751], ["O", 0.7949, 0.8136, 0.879], ["Hf", 0.6877, 0.975, 0.8919], ["Hf", 0.1835, 0.993, 0.6274], ["O", 0.4788, 0.6096, 0.5798], ["Hf", 0.8075, 0.9176, 0.6364], ["O", 0.9365, 0.5745, 0.8265], ["N", 0.6109, 0.2613, 0.671], ["Hf", 0.9466, 0.7519, 0.742], ["O", 0.7783, 0.6677, 0.5069], ["O", 0.2655, 0.1476, 0.7749], ["O", 0.0319, 0.3682, 0.897], ["O", 0.3564, 0.1319, 0.8858], ["O", 0.2546, 0.2598, 0.9739], ["N", 0.3351, 0.9621, 0.9712], ["O", 0.6314, 0.7946, 0.6268], ["Ti", 0.5195, 0.4779, 0.6273], ["O", 0.3414, 0.4359, 0.4692], ["Ti", 0.2698, 0.6492, 0.5956], ["Hf", 0.2668, 0.5338, 0.7044], ["O", 0.7516, 0.7377, 0.9757], ["Hf", 0.3394, 0.2628, 0.5387], ["Ti", 0.44, 0.2996, 0.9009], ["O", 0.04, 0.9626, 0.4975], ["Hf", 0.2506, 0.7945, 0.7816], ["O", 0.8395, 0.1167, 0.6619], ["O", 0.2671, 0.7552, 0.4678], ["O", 0.7718, 0.7657, 0.7775], ["O", 0.9001, 0.5267, 0.7231], ["O", 1.0, 0.9381, 0.599], ["O", 0.0478, 0.3526, 0.4675], ["Hf", 0.4493, 0.1086, 0.8168], ["O", 0.3333, 0.9247, 0.8286], ["N", 0.9589, 0.3515, 0.6366], ["N", 0.1492, 0.5731, 0.6411], ["N", 0.9009, 0.7764, 0.6776], ["Hf", 0.8697, 0.4128, 0.7768], ["O", 0.6115, 0.0043, 0.8328], ["Hf", 0.3598, 0.2268, 0.7163], ["N", 0.5168, 0.296, 0.8443], ["O", 0.2625, 0.7279, 0.9008], ["O", 0.8494, 0.4464, 0.9754]]}, "structure_after_r2scan": {"lattice_angstrom": [[8.708, 4.354, 0.0], [-4.354, 8.708, 0.0], [0.0, 0.0, 29.51]], "sites_fractional": [["Si", 0.9776, 0.9843, 0.4484], ["Si", 0.3228, 0.1191, 0.4452], ["Si", 0.1937, 0.3976, 0.441], ["Si", 0.4806, 0.4931, 0.4374], ["Si", 0.4064, 0.8044, 0.4389], ["Si", 0.6846, 0.8979, 0.4379], ["Si", 0.6149, 0.2076, 0.4356], ["Si", 0.9032, 0.3006, 0.4427], ["Si", 0.7609, 0.5971, 0.4535], ["Si", 0.1218, 0.7061, 0.4452], ["C", 0.2512, 0.2502, 0.4052], ["C", 0.3504, 0.9599, 0.4073], ["C", 0.4466, 0.6504, 0.4035], ["C", 0.5485, 0.351, 0.4017], ["C", 0.6495, 0.0506, 0.4026], ["C", 0.7452, 0.7441, 0.4082], ["C", 0.8452, 0.4561, 0.4108], ["C", 0.9518, 0.1439, 0.4092], ["C", 0.0472, 0.8487, 0.4085], ["C", 0.1497, 0.5526, 0.4069], ["Si", 0.1003, 0.1966, 0.37], ["Si", 0.1973, 0.9037, 0.3705], ["Si", 0.2966, 0.6004, 0.3681], ["Si", 0.3984, 0.2989, 0.3671], ["Si", 0.4979, 0.0025, 0.3677], ["Si", 0.5993, 0.6974, 0.3685], ["Si", 0.7016, 0.4041, 0.3689], ["Si", 0.8034, 0.0986, 0.3684], ["Si", 0.899, 0.7961, 0.3706], ["Si", 0.9967, 0.5034, 0.3712], ["C", 0.15, 0.05, 0.332], ["C", 0.45, 0.15, 0.332], ["C", 0.35, 0.45, 0.332], ["C", 0.65, 0.55, 0.332], ["C", 0.55, 0.85, 0.332], ["C", 0.85, 0.95, 0.332], ["C", 0.75, 0.25, 0.332], ["C", 0.05, 0.35, 0.332], ["C", 0.95, 0.65, 0.332], ["C", 0.25, 0.75, 0.332], ["Si", 0.0, 0.0, 0.2951], ["Si", 0.3, 0.1, 0.2951], ["Si", 0.2, 0.4, 0.2951], ["Si", 0.5, 0.5, 0.2951], ["Si", 0.4, 0.8, 0.2951], ["Si", 0.7, 0.9, 0.2951], ["Si", 0.6, 0.2, 0.2951], ["Si", 0.9, 0.3, 0.2951], ["Si", 0.8, 0.6, 0.2951], ["Si", 0.1, 0.7, 0.2951], ["C", 0.25, 0.25, 0.2582], ["C", 0.35, 0.95, 0.2582], ["C", 0.45, 0.65, 0.2582], ["C", 0.55, 0.35, 0.2582], ["C", 0.65, 0.05, 0.2582], ["C", 0.75, 0.75, 0.2582], ["C", 0.85, 0.45, 0.2582], ["C", 0.95, 0.15, 0.2582], ["C", 0.05, 0.85, 0.2582], ["C", 0.15, 0.55, 0.2582], ["Si", 0.1, 0.2, 0.2213], ["Si", 0.2, 0.9, 0.2213], ["Si", 0.3, 0.6, 0.2213], ["Si", 0.4, 0.3, 0.2213], ["Si", 0.5, 1.0, 0.2213], ["Si", 0.6, 0.7, 0.2213], ["Si", 0.7, 0.4, 0.2213], ["Si", 0.8, 0.1, 0.2213], ["Si", 0.9, 0.8, 0.2213], ["Si", 1.0, 0.5, 0.2213], ["C", 0.15, 0.05, 0.1844], ["C", 0.45, 0.15, 0.1844], ["C", 0.35, 0.45, 0.1844], ["C", 0.65, 0.55, 0.1844], ["C", 0.55, 0.85, 0.1844], ["C", 0.85, 0.95, 0.1844], ["C", 0.75, 0.25, 0.1844], ["C", 0.05, 0.35, 0.1844], ["C", 0.95, 0.65, 0.1844], ["C", 0.25, 0.75, 0.1844], ["Si", 0.0, 0.0, 0.1475], ["Si", 0.3, 0.1, 0.1475], ["Si", 0.2, 0.4, 0.1475], ["Si", 0.5, 0.5, 0.1475], ["Si", 0.4, 0.8, 0.1475], ["Si", 0.7, 0.9, 0.1475], ["Si", 0.6, 0.2, 0.1475], ["Si", 0.9, 0.3, 0.1475], ["Si", 0.8, 0.6, 0.1475], ["Si", 0.1, 0.7, 0.1475], ["C", 0.25, 0.25, 0.1107], ["C", 0.35, 0.95, 0.1107], ["C", 0.45, 0.65, 0.1107], ["C", 0.55, 0.35, 0.1107], ["C", 0.65, 0.05, 0.1107], ["C", 0.75, 0.75, 0.1107], ["C", 0.85, 0.45, 0.1107], ["C", 0.95, 0.15, 0.1107], ["C", 0.05, 0.85, 0.1107], ["C", 0.15, 0.55, 0.1107], ["Si", 0.1001, 0.2003, 0.0738], ["Si", 0.199, 0.9026, 0.0742], ["Si", 0.3004, 0.6021, 0.0735], ["Si", 0.4043, 0.3006, 0.072], ["Si", 0.501, 0.0009, 0.0741], ["Si", 0.5988, 0.6982, 0.0741], ["Si", 0.6978, 0.395, 0.0719], ["Si", 0.8012, 0.0969, 0.0734], ["Si", 0.9026, 0.7973, 0.0744], ["Si", 0.0009, 0.4983, 0.0738], ["C", 0.1508, 0.0524, 0.0374], ["C", 0.4561, 0.1481, 0.0348], ["C", 0.3539, 0.4544, 0.0348], ["C", 0.6468, 0.5476, 0.0353], ["C", 0.5499, 0.8497, 0.0381], ["C", 0.8549, 0.9451, 0.0378], ["C", 0.7502, 0.2417, 0.0337], ["C", 0.0512, 0.3498, 0.0366], ["C", 0.9514, 0.6473, 0.0372], ["C", 0.2487, 0.7539, 0.0378], ["Si", 0.004, 0.9987, 0.0003], ["Si", 0.2992, 0.1055, 0.0003], ["Si", 0.2003, 0.4037, 0.0008], ["Si", 0.4931, 0.527, 0.9969], ["Si", 0.3925, 0.8209, 0.0019], ["Si", 0.7082, 0.8789, 0.0044], ["Si", 0.6119, 0.1646, 0.9952], ["Si", 0.9044, 0.2951, 0.9992], ["Si", 0.8033, 0.5913, 0.0018], ["Si", 0.1008, 0.7011, 0.0014], ["O", 0.5815, 0.3251, 0.5822], ["Ti", 0.7387, 0.138, 0.7146], ["Ti", 0.4371, 0.6102, 0.9021], ["O", 0.1515, 0.5529, 0.9757], ["Hf", 0.7496, 0.6667, 0.5733], ["Hf", 0.7825, 0.6667, 0.8317], ["N", 0.228, 0.3553, 0.7009], ["Hf", 0.992, 0.57, 0.6456], ["O", 0.0499, 0.8473, 0.9754], ["O", 0.8417, 0.8755, 0.5608], ["O", 0.5717, 0.1508, 0.7524], ["Hf", 0.5454, 0.1527, 0.6224], ["N", 0.3561, 0.4493, 0.8774], ["O", 0.5142, 0.47, 0.9454], ["O", 0.3833, 0.8166, 0.6296], ["O", 0.5088, 0.5981, 0.6693], ["O", 0.7208, 0.9547, 0.6953], ["O", 0.7227, 0.477, 0.7989], ["O", 0.2571, 0.1411, 0.4946], ["N", 0.9187, 0.1968, 0.7549], ["Hf", 0.0543, 0.8143, 0.5453], ["O", 0.1902, 0.0964, 0.6892], ["O", 0.5777, 0.2269, 0.947], ["O", 0.3193, 0.4136, 0.5624], ["O", 0.9657, 0.6616, 0.5852], ["N", 0.4528, 0.0352, 0.6722], ["O", 0.3075, 0.5995, 0.8099], ["O", 0.8274, 0.1413, 0.8857], ["O", 0.5751, 0.6245, 0.8556], ["Hf", 0.047, 0.2509, 0.6965], ["O", 0.097, 0.0803, 0.8619], ["O", 0.5466, 0.8524, 0.4669], ["Hf", 0.8413, 0.2749, 0.6148], ["N", 0.3213, 0.1509, 0.5953], ["O", 0.0367, 0.6832, 0.4902], ["O", 0.102, 0.3397, 0.8043], ["O", 0.4453, 0.4135, 0.7503], ["N", 0.7844, 0.4962, 0.6203], ["Hf", 0.1545, 0.4784, 0.8484], ["O", 0.4365, 0.7735, 0.7333], ["Ti", 0.995, 0.1856, 0.9023], ["O", 0.4803, 0.1697, 0.4657], ["N", 0.1038, 0.8945, 0.774], ["O", 0.8114, 0.956, 0.4698], ["O", 0.7527, 0.2446, 0.4672], ["O", 0.5566, 0.0915, 0.5462], ["O", 0.8715, 0.216, 0.5504], ["O", 0.6109, 0.5282, 0.4678], ["O", 0.6739, 0.0119, 0.9718], ["O", 0.4398, 0.6793, 0.9744], ["Hf", 0.5074, 0.4648, 0.8127], ["O", 0.5343, 0.8619, 0.9071], ["O", 0.442, 0.3303, 0.6552], ["Hf", 0.2438, 0.353, 0.6223], ["O", 0.1827, 0.6525, 0.7348], ["O", 0.2444, 0.742, 0.5579], ["Hf", 0.3504, 0.9216, 0.8977], ["N", 0.9648, 0.1482, 0.9688], ["Hf", 0.101, 0.0935, 0.7944], ["Hf", 0.7578, 0.0588, 0.5387], ["O", 0.7358, 0.0711, 0.6069], ["Hf", 0.5441, 0.8336, 0.6769], ["O", 0.8241, 0.8067, 0.8787], ["Hf", 0.7123, 0.9646, 0.8915], ["Hf", 0.2594, 0.9905, 0.6349], ["O", 0.5471, 0.5991, 0.5821], ["Hf", 0.8714, 0.9165, 0.6395], ["O", 0.9753, 0.5747, 0.8236], ["N", 0.6908, 0.2603, 0.6698], ["Hf", 0.9914, 0.7381, 0.7432], ["O", 0.7886, 0.6446, 0.5052], ["O", 0.2995, 0.1408, 0.7769], ["O", 0.0502, 0.3634, 0.8946], ["O", 0.3828, 0.1272, 0.8836], ["O", 0.2555, 0.2579, 0.9746], ["N", 0.3396, 0.9602, 0.97], ["O", 0.6943, 0.7934, 0.6272], ["Ti", 0.5935, 0.462, 0.6295], ["O", 0.3432, 0.4395, 0.4666], ["Ti", 0.3495, 0.6502, 0.5961], ["Hf", 0.3321, 0.5393, 0.7056], ["O", 0.7533, 0.7375, 0.9763], ["Hf", 0.3963, 0.2351, 0.5371], ["Ti", 0.4648, 0.2928, 0.8992], ["O", 0.0484, 0.9727, 0.4972], ["Hf", 0.2923, 0.7848, 0.7806], ["O", 0.9184, 0.1127, 0.664], ["O", 0.2715, 0.7578, 0.466], ["O", 0.8075, 0.7532, 0.7752], ["O", 0.9524, 0.4821, 0.7202], ["O", 0.0741, 0.9327, 0.6061], ["O", 0.0495, 0.3503, 0.4672], ["Hf", 0.4868, 0.1039, 0.8146], ["O", 0.3674, 0.9182, 0.8271], ["N", 0.031, 0.3481, 0.6332], ["N", 0.2281, 0.5671, 0.6383], ["N", 0.9573, 0.7597, 0.6776], ["Hf", 0.9083, 0.4005, 0.7785], ["O", 0.6426, 0.9903, 0.8317], ["Hf", 0.3828, 0.2091, 0.7155], ["N", 0.5529, 0.2871, 0.8442], ["O", 0.287, 0.7224, 0.8977], ["O", 0.8512, 0.4464, 0.9756]]}, "definitions": "The barrier for holes is the channel's valence edge less the insulator's, and that for electrons is the insulator's conduction edge less the channel's. By our own rule, the glass's valence edge passes over one filled level for every 20 anions, which in oxides usually puts it 0.2 to 0.7 eV under the highest, and with nitrogen can put it further. Its conduction edge passes over up to as many empty levels that are spread over fewer than ten atoms.", "run_times": ["r²SCAN and HSE06 on the channel's crystal in our DFT code (8 atoms): 9 s on 16 vCPUs (AMD EPYC).", "melt, quench and vibrations of the glass with PET-MAD, 6 runs (99 atoms): 696 to 803 s each on 4 vCPUs (Intel Xeon).", "r²SCAN relaxation of the glass in our DFT code, 6 runs (99 atoms): 232 to 465 s each on 16 vCPUs (AMD EPYC, Intel Xeon).", "levels of the glass in our DFT code, once with HSE06 and twice with dielectric-dependent PBE0, 6 runs (99 atoms): 440 to 989 s each on 16 vCPUs (AMD EPYC, Intel Xeon).", "melt and quench of the insulator on the channel with PET-MAD, 10 runs (233 atoms): 725 to 1,507 s each on 16 vCPUs (AMD EPYC, Intel Xeon).", "r²SCAN relaxation of the stack in our DFT code, 10 runs (233 atoms): 104 to 353 s each on 16 vCPUs (AMD EPYC, Intel Xeon)."]}